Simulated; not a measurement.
{"formula": "RhIrPt6", "space_group": "C2/m", "property": "electric field gradients and quadrupole couplings", "method": {"name": "r²SCAN", "program": "dft", "known_error": "These runs use the DFT code's usual PAW data, as the ground state did."}, "notes": ["The gradients are for atoms at rest. Vzz is the tensor's principal value of largest size. A coupling is the size of eQVzz/h, for the isotope's tabulated quadrupole moment Q (Stone, IAEA, INDC(NDS)-0833, 2021). A site's number counts its element's sites in the structure's order.", "Spin–orbit coupling is left out, which can move the gradients at and beside Ir and Pt. In our tests it moved some heavy elements' by next to nothing, and Bi's in Bi₂Se₃ by over half.", "The gradients are those of the magnetic state, whose order, uneven filling of the orbitals or slight distortion can give a site a gradient or an asymmetry that the structure's symmetry forbids. Where it makes a site's atoms differ, the largest is given. An NQR line leaves out the hyperfine field of that order, which would split it.", "The remaining notes are on the crystal's structure and ground state.", "The magnetic orders were compared without spin–orbit coupling, which is strong on Rh, and can change which is lowest.", "r²SCAN can give a metal moments that are too large, or that the real one lacks, and can choose the wrong order."], "caution": "Some of these results are doubtful; see the notes after them.", "values": {"sites": {"Rh": {"Vzz_1e21_V_per_m2": -0.65, "asymmetry": 0.87}, "Ir": {"Vzz_1e21_V_per_m2": -0.93, "asymmetry": 0.28, "Vzz_axis": "at 46° to its shortest bond (to Pt)", "isotope": "191Ir", "quadrupole_coupling_size_MHz": 18.3, "highest_NQR_line_MHz": 9.29}, "Pt1": {"Vzz_1e21_V_per_m2": -1.35, "asymmetry": 0.85}, "Pt2": {"Vzz_1e21_V_per_m2": 1.18, "asymmetry": 0.2}, "Pt3": {"Vzz_1e21_V_per_m2": -1.84, "asymmetry": 0.0}}}, "structure": {"cell": {"a": 8.769, "b": 3.911, "c": 7.81, "beta": 116.44}, "sites": [["Rh", "2a", 0, 0, 0], ["Ir", "2c", 0, 0, 0.5], ["Pt", "4i", 0.2498, 0, 0.3748], ["Pt", "4i", 0.2498, 0, 0.8752], ["Pt", "4i", 0.4996, 0, 0.2506]], "relaxed_in": "r²SCAN", "starting_structure": "a calculated one from the Alexandria database"}, "ground_state": {"method": "r²SCAN", "program": "dft", "energy_above_hull_meV_per_atom": 35, "magnetic_order": "ferromagnetic"}, "notes_on_the_results": {"notes": ["At Ir, a coarser mesh of k-points changes the gradient by 6%.", "By Löwdin's projections in the DFT code, Ir's d orbitals hold 7.89 electrons, and dxy + dx²−y² − (dxz + dyz)/2 − dz² is −0.01, with z along the axis of Vzz. These counts move charge from anions to cations, so they compare only between sites with like neighbours, and to about 0.03 electron. A positive imbalance makes Vzz more positive, but uneven p orbitals, which aren't counted, often outweigh it.", "The gradient at Pt1, Pt2 and Pt3 is what is left of large parts that cancel.", "The gradient at Ir is less sure than the known error says.", "At Rh, Pt1, Pt2 and Pt3, a coarser mesh of k-points may change the gradient by up to a quarter, or by 0.04 × 10²¹ V/m² where it is small.", "We haven't compared a gradient at Pt1, Pt2 and Pt3 with measurement, so the known error doesn't cover it.", "Where the asymmetry is near 1, Vzz's sign and axis say little."]}, "run_times": {"this_property": ["r²SCAN single point with electric field gradients (8 atoms, 3,630 k-points, spin-polarised): 3.1 min on 16 vCPUs (Intel Xeon).", "r²SCAN single point with electric field gradients on a coarser k-mesh as a check (8 atoms, 1,728 k-points, spin-polarised): 2.1 min on 16 vCPUs (Intel Xeon).", "r²SCAN single point (8 atoms, 800 k-points, spin-polarised): 49 s on 16 vCPUs (AMD EPYC).", "Together these used 97 vCPU-minutes."]}}